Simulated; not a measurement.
{"formula": "CrH2P3O10", "space_group": "P2_1/c", "property": "band gap and magnetic moments under pressure", "method": {"name": "r²SCAN+U (U = 1 eV on Cr), from cells of slightly less and more volume with the shape and atoms relaxed, at 0 K", "program": "dft", "known_error": "In our tests of r²SCAN on nine mostly stiff crystals without moments, the gap's dE/d ln V was on average 1.0 eV from the measured one and its dE/dP 7 meV per GPa, though a soft crystal's error per GPa can be many times that, and those tests say nothing of a magnet's slopes."}, "notes": ["The remaining notes are on the crystal's structure and ground state.", "In our tests on oxides, the gap in r²SCAN with a U missed measured ones by 0.5 eV on average, and was about as often too wide as too narrow.", "r²SCAN+U can choose the wrong magnetic order, or give one to a crystal that really has none."], "caution": "The crystal's structure or ground state is in some doubt; see the notes after the results.", "values": {"gap_slope_with_pressure_meV_per_GPa": 48.3, "gap_slope_with_log_volume_eV": -1.69, "least_direct_gap_slope_with_log_volume_eV": -1.67, "log_moment_slope_with_log_volume": 0.01, "hydrostatic_bulk_modulus_GPa": 35.0}, "structure": {"cell": {"a": 7.367, "b": 8.723, "c": 12.39, "beta": 113}, "sites": [["Cr", "4e", 0.2452, 0.0682, 0.2063], ["H", "4e", 0.2237, 0.137, 0.4448], ["H", "4e", 0.25, 0.6822, 0.8873], ["P", "4e", 0.1423, 0.1127, 0.7935], ["P", "4e", 0.2081, 0.6179, 0.4781], ["P", "4e", 0.353, 0.1085, 0.6359], ["O", "4e", 0.0108, 0.1447, 0.0761], ["O", "4e", 0.0752, 0.5803, 0.7509], ["O", "4e", 0.1983, 0.2206, 0.3142], ["O", "4e", 0.2025, 0.0826, 0.5085], ["O", "4e", 0.228, 0.0396, 0.7071], ["O", "4e", 0.2564, 0.0286, 0.9135], ["O", "4e", 0.299, 0.5837, 0.6064], ["O", "4e", 0.3237, 0.7541, 0.4555], ["O", "4e", 0.3992, 0.2257, 0.1688], ["O", "4e", 0.4704, -0.0078, 0.3395]], "relaxed_in": "r²SCAN+U (U = 1 eV on Cr)", "starting_structure": "a calculated one from the Materials Project"}, "ground_state": {"method": "r²SCAN+U", "program": "dft", "energy_above_hull_meV_per_atom": 0, "band_gap_eV": 3.65, "magnetic_order": "ferromagnetic", "kind_of_order_is_decided_in_this_method": false}, "notes_on_the_results": {"notes": ["With 2% less and more volume (steps of 0.02 in ln V), and the shape and atoms relaxed, in the same magnetic order, the pressure changes by +0.76 and −0.64 GPa, which is a bulk modulus of 35.0 GPa. Each 1% of volume changes a by 0.35%, b by 0.19% and c by 0.29%, and the angles too.", "The r²SCAN+U gap changes by +33 meV when squeezed and by −35 meV when stretched, so dE/d ln V is −1.69 eV and dE/dP is 48.3 meV per GPa.", "The least direct gap changes by +33 meV when squeezed and by −34 meV when stretched, so its dE/d ln V is −1.67 eV and its dE/dP is 47.6 meV per GPa.", "The integral of the spin density's size, which is 0.20 μB per atom, changes by −0.03% when squeezed and by +0.02% when stretched, so d ln m/d ln V is 0.01. The net moment doesn't change.", "The remaining notes are on the crystal's structure and ground state.", "The magnetic order is undecided, since the lowest states are too close to rank with confidence."]}, "run_times": {"this_property": ["r²SCAN+U relaxation in a fixed cell, 7 runs (64 atoms, 60 k-points, spin-polarised): from 1.9 min (6 steps) to 7.0 min (8 steps) on 16 vCPUs, summing to 29 min.", "r²SCAN+U single point with band energies, 3 runs (64 atoms, 60 k-points, spin-polarised): from 56 s (bands at 25 k-points) to 2.1 min (bands at 39 k-points) on 16 vCPUs (Intel Xeon), summing to 4.9 min.", "Together these used 9.1 vCPU-hours."]}}